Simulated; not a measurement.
{"formula": "CeIrH4", "space_group": "C2/c", "property": "magnetic ground state among collinear orders", "method": {"name": "r²SCAN", "program": "dft", "known_error": "On compounds of Ce, Yb and the actinides in our tests, it told rightly whether a magnet has a net moment or is an antiferromagnet in 29 of 41, and gave moments to 30 of 43 that have no magnetic order. Its competing phases and elements may have used any of our builds. Put on one zero, their energies agreed within 0.13 meV per atom in nine of ten, but about one magnetic run in fifty ended in another state."}, "notes": ["The moments are spins alone, and a site's is that within a sphere whose radius is about 0.4 of its atom's shortest bond.", "The values with spin–orbit coupling rest on a further run, with no atom moved and the spins started along c. All the others leave it out. A small change in Ce's spin doesn't show that the coupling matters little.", "r²SCAN leaves the 4f electron of trivalent Ce at the Fermi level, which can make an insulator a metal. A partly filled 4f shell has several states in r²SCAN, and a calculation can end in one that is up to 0.1 eV per atom above the lowest.", "Beside the open 4f shell of trivalent Ce, Eu or Yb, the gap in r²SCAN usually opens at the 4f levels, and was 4 to 8 times too narrow in our tests on five oxides.", "The moment on Ce is the spin alone, without the orbital moment, which opposes the spin and is usually larger."], "caution": "Some of these results are doubtful; see the notes after them.", "structure": {"cell": {"a": 7.967, "b": 4.589, "c": 7.364, "beta": 106.53}, "sites": [["Ce", "4e", 0, 0.2099, 0.25], ["Ir", "4c", 0.25, 0.25, 0], ["H", "8f", 0.035, 0.2973, 0.915], ["H", "8f", 0.2069, 0.0608, 0.5951]], "relaxed_in": "r²SCAN", "starting_structure": "a calculated one from the Alexandria database"}, "values": {"magnetic_order": "antiferromagnetic", "kind_of_order_is_decided_in_this_method": false, "net_moment_μB_per_formula_unit": 0.0, "site_moments_μB": {"Ce": [0.97, -0.97]}, "with_spin_orbit": {"sizes_of_spin_moments_μB": {"Ce": 0.96}}, "without_it_on_the_same_k_points": {"sizes_of_spin_moments_μB": {"Ce": 0.97}}, "list_of_orders": [{"order": "the ground state's order (spins opposed in half of the Ce–Ce pairs at 4.20 Å, half at 4.56 Å and half at 4.68 Å)", "energy_meV_per_magnetic_atom": -80}, {"order": "spins opposed in all of the Ce–Ce pairs at 4.20 Å, half at 4.56 Å and 3/4 at 4.68 Å", "energy_meV_per_magnetic_atom": -80}, {"order": "spins opposed in half of the Ce–Ce pairs at 4.20 Å, half at 4.56 Å and all at 4.68 Å", "energy_meV_per_magnetic_atom": -80}, {"order": "spins opposed in half of the Ce–Ce pairs at 4.20 Å, none at 4.56 Å and 1/4 at 4.68 Å", "energy_meV_per_magnetic_atom": -80}, {"order": "parallel spins", "energy_meV_per_magnetic_atom": 0}]}, "ground_state": {"method": "r²SCAN", "program": "dft", "energy_above_hull_meV_per_atom": 9}, "notes_on_the_results": {"notes": ["By their coarse meshes of k-points, the list's energies can be several meV off.", "The magnetic order is undecided, since the states that were compared may fill their orbitals differently. The values are for the one that ends lowest. Spins are opposed in half of the Ce–Ce pairs at 4.16 Å and in half at 4.54 Å. The spins form alternating (1 1 −1) layers, 3.7 Å apart.", "This is the lowest state found from 13 collinear starts. The list's distances and energies, per Ce, are from rougher runs with fewer k-points, on the structure relaxed from parallel spins. With the two compared states relaxed and with the full k-points, this state lies 84 meV per Ce below parallel spins. The list leaves out further states, from −80 up.", "In our runs on such 4f spins, the parallel order and the best opposed one mostly lie within a few meV, so a difference this large probably comes from another filling of the 4f orbitals. So the order is in doubt."]}}